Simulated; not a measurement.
{"formula": "RbZn2MnCl8", "space_group": "P-1", "property": "refractive index and optical absorption", "method": {"name": "r²SCAN+U+rVV10 by independent particles, moved to HSE06's gap, without excitons, local fields, phonons or spin–orbit coupling", "program": "dft", "known_error": "We have no test on magnets, and in our tests on 54 other crystals with direct gaps over 1.2 eV, it missed the refractive index measured below the gap by 3% on average."}, "notes": ["HSE06 can hold up moments and open a false gap in a compound that is really a metal, as many with one d electron or a mixed valence are.", "The onsets share the error of HSE06's gap. In our tests on 44 magnetic insulators of 3d metals, HSE06 missed the measured gap, mostly an edge of absorption, by 0.7 eV on average, and was usually too wide.", "Coordinates of k are in the reciprocal axes of the conventional cell.", "The remaining notes are on the crystal's structure and ground state.", "In our tests on five chlorides and bromides, the gap in r²SCAN with a U was up to 1.5 eV too narrow.", "r²SCAN+U+rVV10 can choose the wrong magnetic order, or give one to a crystal that really has none.", "With a U, an order of the d orbitals can distort a crystal far more than it really does."], "caution": "Some of these results are doubtful; see the notes after them.", "structure": {"cell": {"a": 6.076, "b": 6.11, "c": 9.459, "alpha": 72.59, "beta": 74.98, "gamma": 61.65}, "sites": [["Rb", "1a", 0, 0, 0], ["Zn", "2i", 0.2375, 0.2305, 0.2644], ["Mn", "1h", 0.5, 0.5, 0.5], ["Cl", "2i", 0.135, 0.789, 0.6647], ["Cl", "2i", 0.223, 0.5624, 0.3452], ["Cl", "2i", 0.3324, 0.3197, 0.0204], ["Cl", "2i", 0.4321, 0.1514, 0.6512]], "relaxed_in": "r²SCAN+U+rVV10 (U = 1.7 eV on Mn)", "starting_structure": "a calculated one from the Alexandria database"}, "values": {"refractive_index_at_long_wavelengths": 2.05, "electronic_permittivity": 4.21, "refractive_index_at_589_nm": 1.94, "refractive_index_at_589_nm_by_polarisation": {"at 49° from b": 1.68, "at 45° from c": 1.98, "at 21° from a": 2.13}, "birefringence_at_long_wavelengths": 0.327, "birefringence_at_589_nm": 0.451, "abbe_number": null, "onset_of_direct_absorption_at_1_per_μm_eV": 1.28, "onset_above_band_gap_eV": 0.1, "onset_of_direct_absorption_at_10_per_μm_eV": 1.39, "direct_absorption_at_589_nm_per_μm": 4.5, "efficiency_of_an_ideal_solar_cell_0.5_μm_thick_by_direct_absorption_percent": 29.4}, "ground_state": {"method": "r²SCAN+U+rVV10", "program": "dft", "energy_above_hull_meV_per_atom": 56, "magnetic_order": "ferromagnetic", "kind_of_order_is_decided_in_this_method": false}, "notes_on_the_results": {"notes": ["Every transition is moved up by 0.89 eV, which makes the least direct gap 1.28 eV, as in HSE06. The band gap in HSE06 is 1.18 eV, and without phonons nothing is absorbed between the two.", "The transition across r²SCAN+U+rVV10's least direct gap, at a point near k = (0.5, 0.19, −0.1), is weak: its Kane energy 2|p|²/m is 0.07 eV, as a mean over polarisations. No transition at that point up to 3.0 eV higher has a mean Kane energy of 1 eV.", "Some polarisation reaches 1 per μm at 1.28 eV, and at 1.37 eV all of them do, a spread of 0.09 eV. The first polarisation lies at 16° from c and the last at 28° from a, 86° apart.", "Up to 8 eV, the mean ε₂, smoothed by 0.1 eV, has 6 peaks, of which the lowest in energy and the most prominent are 2.5 at 1.4 eV, 1.6 at 2.4 eV, 1.2 at 3.2 eV and 1.2 at 6.2 eV.", "Light of 589 nm lies above the direct gap, so the index there is the real part of a complex one, which we haven't tested and which can change fast with the wavelength. The mean index doesn't rise from 656 nm to 486, where it is 1.81 and 1.68, so it has no Abbe number.", "Sunlight (AM1.5G) offers 41.0 mA/cm² above the band gap of 1.18 eV, of which a film 500 nm thick on a mirror, with no reflection at its front, absorbs 36.2 by direct transitions. With only the radiative loss of a perfect absorber with that gap, a film's efficiency would be 29.4%. That is as uncertain as the absorption near the edge.", "The shift exceeds the gap that it corrects, so the strength of the absorption near the edge is uncertain. Where that absorption is strong, the index is uncertain too, even at long wavelengths. In a magnet one shift for all transitions is crude, and those within an ion's own shell, which colour many such crystals, are missing.", "The remaining notes are on the crystal's structure and ground state.", "The crystal's relaxation moved far from the starting structure.", "The crystal's relaxation began in space group R-3 with 12 atoms in the primitive cell, and didn't keep that symmetry.", "The magnetic order is undecided, since the lowest states are too close to rank with confidence."]}, "run_times": {"this_property": ["HSE06 single point with band energies (12 atoms, 32 k-points, bands at 3 k-points, spin-polarised): 25 s on 16 vCPUs (AMD EPYC).", "r²SCAN+U+rVV10 single point with independent-particle optics (12 atoms, 144 k-points, 72-point k-mesh for the optics, 113 bands, k·p interpolation between the k-points, spin-polarised): 53 s on 16 vCPUs (Intel Xeon).", "r²SCAN+U+rVV10 single point with independent-particle optics (12 atoms, 144 k-points, 1 k-point for the optics, 21 empty bands, spin-polarised): 33 s on 16 vCPUs (AMD EPYC).", "Together these used 30 vCPU-minutes."]}}